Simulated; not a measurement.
{"formula": "KLiTiF6", "space_group": "P312", "property": "band gap", "method": {"name": "HSE06, without phonons or spin–orbit coupling, but for the values that name the coupling", "program": "dft", "known_error": "We have no test on such crystals, and in our tests on other compounds of early transition metals HSE06 was usually wider than the measured gap, mostly an edge of absorption, by 0.4 to 1.0 eV."}, "notes": ["HSE06's band edges were sought on its k-mesh, at points where the ground state's bands lie at or near their edges, and where its own levels pointed to a narrower gap. So a place that symmetry doesn't fix is usually taken from those bands, and is only rough.", "Coordinates of k are in the reciprocal axes of the conventional cell."], "values": {"band_gap_eV": 7.33, "gap_type": "indirect, but nearly direct", "valence_top_at": "near k = (0.29, 0, 0)", "conduction_bottom_at": "Γ", "least_direct_gap_eV": 7.34, "least_direct_gap_at": "near k = (0.25, 0, 0)", "band_gap_with_spin_orbit_eV": 7.31}, "structure": {"cell": {"a": 5.189, "c": 5.694}, "sites": [["K", "1a", 0, 0, 0], ["Li", "1d", "1/3", "2/3", 0.5], ["Ti", "1f", "2/3", "1/3", 0.5], ["F", "6l", 0.3892, 0.0207, 0.3122]], "relaxed_in": "r²SCAN", "starting_structure": "a calculated one from the Alexandria database"}, "ground_state": {"method": "r²SCAN", "program": "dft", "energy_above_hull_meV_per_atom": 8, "band_gap_eV": 5.64, "magnetic_order": "none"}, "notes_on_the_results": {"notes": ["The gap with spin–orbit coupling is HSE06's, less the 0.02 eV that the coupling takes from the gap in r²SCAN on this structure."]}, "run_times": {"this_property": ["HSE06 single point with band energies (9 atoms, 4×4×4 k-mesh, bands at 1 k-point): 11 s on 16 vCPUs (AMD EPYC).", "r²SCAN+SOC single point with band energies (9 atoms, 81 k-points, with a search for the band edges over many further k-points): 21 s on 16 vCPUs (Intel Xeon).", "Together these used 8.5 vCPU-minutes.", "Of these, the runs added for a study of the band edges with spin–orbit coupling (methods run: r²SCAN+SOC) used 5.6 vCPU-minutes.", "A calculation may also rest on runs that weren't added for it."]}}